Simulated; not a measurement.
{"formula": "V3Cr2Ru", "space_group": "P4/mmm", "property": "magnetic ordering temperature, exchange couplings and magnons", "method": {"name": "r²SCAN linear response, with a classical Monte Carlo", "program": "The DFT code and UppASD 6.0.2"}, "notes": ["The spins are turned slightly, with all the electrons free to relax, and the energy is mapped on E = −Σ J e·e over pairs of unit vectors, so a positive J favours parallel spins.", "The Curie–Weiss temperature is much rougher than an ordering temperature, and can have the wrong sign where couplings compete.", "A coupling's neighbours are the number of such pairs that an atom of its first site has, on average.", "An element's sites are numbered as they come in the structure.", "The remaining notes are on the crystal's structure and ground state.", "r²SCAN puts the magnetic metals Cr, Fe and Co too low in energy beside many of their compounds, so one that has been made can seem unstable, most of all where that element is among its competing phases.", "r²SCAN can give a metal moments that are too large, or that the real one lacks, and can choose the wrong order."], "structure": {"cell": {"a": 2.947, "c": 8.87}, "sites": [["V", "1a", 0, 0, 0], ["V", "2g", 0, 0, 0.3269], ["Cr", "2h", 0.5, 0.5, 0.1657], ["Ru", "1d", 0.5, 0.5, 0.5]], "relaxed_in": "r²SCAN", "starting_structure": "a calculated one from the Open Quantum Materials Database"}, "values": {"curie_temperature_K": 1050, "mean_field_temperature_K": 1680, "curie_weiss_temperature_K": -3300, "model_keeps_the_order": true, "magnon_bandwidth_meV": 842, "spin_wave_stiffness_meV_Å2": 5220, "exchange_stiffness_pJ_per_m": 16, "mean_spins_with_what_they_induce_μB": {"V1": 1.07, "V2": 0.49, "Cr": 1.32}, "chief_couplings": [{"pair": "V2–Cr", "distance_Å": 2.53, "neighbours": 4, "spins": "opposed", "J_meV": -63.3}, {"pair": "V2–Cr", "distance_Å": 4.96, "neighbours": 4, "spins": "opposed", "J_meV": -3.7}, {"pair": "V1–Cr", "distance_Å": 2.55, "neighbours": 8, "spins": "opposed", "J_meV": -88.0}, {"pair": "V1–Cr", "distance_Å": 4.89, "neighbours": 16, "spins": "opposed", "J_meV": -5.7}, {"pair": "V1–V2", "distance_Å": 2.9, "neighbours": 2, "spins": "parallel", "J_meV": -25.1}, {"pair": "Cr–Cr", "distance_Å": 2.95, "neighbours": 5, "spins": "parallel", "J_meV": -14.6}, {"pair": "Cr–Cr", "distance_Å": 4.17, "neighbours": 8, "spins": "parallel", "J_meV": -13.2}, {"pair": "V1–V1", "distance_Å": 2.95, "neighbours": 4, "spins": "parallel", "J_meV": -31.5}, {"pair": "V1–V1", "distance_Å": 4.17, "neighbours": 4, "spins": "parallel", "J_meV": -9.1}, {"pair": "V2–V2", "distance_Å": 2.95, "neighbours": 4, "spins": "parallel", "J_meV": -12.2}]}, "ground_state": {"method": "r²SCAN", "program": "dft", "energy_above_hull_meV_per_atom": 41, "magnetic_order": "ferrimagnetic"}, "notes_on_the_results": {"notes": ["In this calculation it is a metal. The moment on Ru (0.25 μB) counts as induced, and not as a spin. Induced moments are by Hirshfeld's partitioning.", "All of one atom's couplings add up to: V1 +478, V2 +180, Cr +524 meV. In such a sum each counts as positive where it favours this order. The model fades them out between 12 and 24 Å, and each sum is of the faded ones, though the chief couplings are given whole. Couplings that aren't listed change these sums markedly. In the model, parallel spins lie 594 meV per spin above this order, with the structure held.", "In the model this order is stable against every small turn, so no spiral, canting or other order lies lower.", "Pairs with the small moments of V1 and V2 carry 88% of the couplings. Such moments change their size as they turn, which the model leaves out, so the temperatures are rough. Couplings that oppose this order cancel 38% of those that favour it. The Monte Carlo's figure is sensitive to errors in that share. In a ferrimagnet the Curie–Weiss temperature describes only the susceptibility far above the transition, and says little about the transition itself.", "The magnons are from linear spin-wave theory without anisotropy. Their stiffness is the geometric mean of three principal values that run from 4400 to 5700 meV Å². The higher magnons would be broadened by the electrons' spin flips.", "The response is on a k-mesh of 1,152 points, with a smearing of 0.1 eV.", "A metal's distant couplings converge slowly. In our test on 142 metals of up to 16 atoms, by the force theorem, a k-mesh 1.5 times as fine, with the couplings faded out by 36 Å, changed the mean-field temperature by a median 1%. It changed those stiffnesses and magnon speeds that we would give as values by a median 3%, and one in ten by over 14%, and it reversed the order's stability against small turns in 9 of the metals."]}, "run_times": {"this_property": ["r²SCAN single point (6 atoms, 243 k-points, spin-polarised, light settings): 7 s on 4 vCPUs (AMD EPYC).", "r²SCAN single point with exchange couplings (6 atoms, 1,152 k-points, spin-polarised): 4.0 min on 8 vCPUs (Intel Xeon).", "UppASD, classical Heisenberg Monte Carlo temperature scan with the model's ground state and spin waves (5 spins and 9,476 couplings per cell, supercells of some thousands of spins): 25 min on 4 vCPUs (AMD EPYC).", "Together these used 2.2 vCPU-hours."]}}